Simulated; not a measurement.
{"formula": "BiCo2BP2O10", "space_group": "P2_1/m", "property": "a calculation that gave no result", "of": {"calculation": "magnetocrystalline anisotropy", "settings": {"functional": "r2SCAN", "self-consistent": false}}, "method": {"name": "magnetocrystalline anisotropy, for the crystal as relaxed in r²SCAN+U (U = 2.3 eV on Co)", "program": "dft"}, "notes": ["The remaining notes are on the crystal's structure and ground state.", "In our tests on oxides, the gap in r²SCAN with a U missed measured ones by 0.5 eV on average, and was about as often too wide as too narrow.", "With spin–orbit coupling a gap in r²SCAN+U is usually too narrow, so it needn't be nearer the real one than the gap without.", "r²SCAN+U can choose the wrong magnetic order, or give one to a crystal that really has none."], "caution": "The crystal's structure or ground state is in some doubt; see the notes after the results.", "structure": {"cell": {"a": 5.064, "b": 11.292, "c": 6.441, "beta": 108.2}, "sites": [["Bi", "2e", 0.2478, 0.25, 0.0612], ["Co", "4f", 0.1453, 0.605, 0.6603], ["B", "2e", 0.4327, 0.25, 0.5145], ["P", "4f", 0.299, 0.5638, 0.214], ["O", "2e", 0.1438, 0.25, 0.3596], ["O", "2e", 0.6216, 0.25, 0.3859], ["O", "4f", 0.0959, 0.5465, 0.346], ["O", "4f", 0.145, 0.6245, 0.9954], ["O", "4f", 0.4323, 0.0524, 0.1788], ["O", "4f", 0.4569, 0.1441, 0.6554]], "relaxed_in": "r²SCAN+U (U = 2.3 eV on Co)", "starting_structure": "a measured one from the Crystallography Open Database"}, "ground_state": {"method": "r²SCAN+U", "program": "dft", "energy_above_hull_meV_per_atom": 0, "magnetic_order": "antiferromagnetic"}, "notes_on_the_results": {"notes": ["The anisotropy is not settled, since the spins' response to spin–orbit coupling comes out unstable. An unstable response may be the method's fault, or the calculated collinear order may be no minimum.", "The remaining notes are on the crystal's structure and ground state.", "The ground state's band edges weren't searched for again with spin–orbit coupling, so its gap with that may be too wide."]}, "run_times": {"this_calculation": ["r²SCAN single point with force-theorem magnetic anisotropy, stopped by an error, 3 runs (64 atoms, 20 k-points, spin-polarised): 2.6 to 4.7 min each on 16 vCPUs (AMD EPYC), summing to 9.9 min."]}}